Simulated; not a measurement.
{"formula": "Cu2SiS3", "space_group": "Cc", "property": "point defect", "of": {"defect": "S on Si's site"}, "method": {"name": "r²SCAN supercell at one k-point, searched from several starting structures in PBEsol, corrected for its size, and set against HSE06's band edges", "program": "VASP 6.6.1, with our DFT code for the band edges and the permittivity, and pydefect 0.10.1 for the correction", "known_error": "This sort of defect wasn't checked systematically, but donors' levels deeper than 0.1 eV were 0.4 eV from measured ones on average, and anion vacancies' 0.6 eV; formation energies were 0.5 eV off for Schottky and Frenkel pairs, nearly all in halides, and a like calculation of neutral oxygen vacancies was 0.8 eV off."}, "notes": ["Charges from +2 to −2 were calculated, in a supercell of 48 atoms whose images lie 9.6 Å apart. There, at one mean-value k-point, away from Γ, VASP relaxed 17 defect structures with PBEsol, and then, with r²SCAN, the best at each charge that the defect held. A relaxation stops, often at its first step in the second functional, once it is predicted to gain under 4 meV more in the first or 8 meV in the second, and that gain is counted. One that runs out of steps may have up to 50 meV left. The size correction (after Kumagai and Oba) uses a static permittivity of 9.0 to 10.7 by axis.", "The remaining notes are on the crystal's structure and ground state.", "r²SCAN puts Cu's and Ag's filled d levels too high, so such a compound's gap is typically 0.6 to 1.1 eV too narrow, and can close."], "caution": "Some of these results are doubtful; see the notes after them.", "values": {"host_band_gap_eV": 2.46, "stable_charges": null, "transition_levels": [{"charges": "0/-1", "above_valence_band_eV": null, "below_conduction_band_eV": null}, {"charges": "-1/-2", "above_valence_band_eV": null, "below_conduction_band_eV": null}], "formation_energy_with_fermi_level_at_valence_band_top_eV": {"0": null, "-1": null, "-2": 6.46}, "formation_energy_with_fermi_level_in_mid_gap_eV": null, "growth_for_these_energies": {"favours_the_defect": "most", "chemical_potentials_from_elements_at_0_K_eV": {"S": -1.0, "Si": -0.28}, "in_equilibrium_with": ["the phases into which the crystal would decompose, in its place", "solid SiS₂ from the Materials Project", "solid Cu₅Si₂S₇ (structure by analogy)"]}, "unpaired_electrons": {"0": 0, "-1": 1, "-2": 0}}, "structure": {"cell": {"a": 6.308, "b": 11.103, "c": 6.288, "beta": 108.32}, "sites": [["Cu", "4a", 0, 0.0875, 0], ["Cu", "4a", 0, 0.2549, 0.4969], ["Si", "4a", 0.0215, 0.4152, 0.0197], ["S", "4a", 0.3716, 0.4158, 0.1168], ["S", "4a", 0.3821, 0.2387, 0.6171], ["S", "4a", 0.387, 0.0758, 0.1442]], "relaxed_in": "r²SCAN", "starting_structure": "a calculated one from the Materials Project"}, "ground_state": {"method": "r²SCAN", "program": "our DFT code", "energy_above_hull_meV_per_atom": 6, "magnetic_order": "none"}, "notes_on_the_results": {"notes": ["Aligned by the mean electrostatic potential, HSE06's valence-band top lies 0.72 eV below r²SCAN's, and its conduction-band bottom 0.11 eV above r²SCAN's, whose gap is 1.63 eV with the supercell's settings. Unless it is said below, a deep level stays put while those edges move, so its depth changes by that edge's shift.", "At a charge of 0, it has 2 S at 2.05 Å, where Si had 4 S at 2.10 to 2.25 Å (of which 2 S are now 2.77 to 2.91 Å away), and lies 0.4 Å off the site. At a charge of −1, with one unpaired electron, it has 2 S at 2.08 Å, where Si had 4 S at 2.10 to 2.25 Å (of which 2 S are now 2.85 to 3.00 Å away), and lies 0.7 Å off the site. At a charge of −2, it has 2 S at 2.09 to 2.12 Å, where Si had 4 S at 2.10 to 2.25 Å (of which 2 S are now 2.83 to 3.12 Å away), and lies 0.8 Å off the site.", "These energies put the crystal 6 meV per atom above its competing phases of other formulas, which is within the functional's error, so it is taken as level with them, which narrows the chemical potentials' range or fixes them.", "The following capture's numbers are only for information, and aren't settled, since the energy of one of its two charges isn't. At a charge of 0 the defect can capture an electron from the conduction-band bottom, which frees 1.40 eV. The atoms then move, by 2.9 amu^½ Å in mass-weighted distance, and give 0.13 eV to phonons, so the emission peaks at 1.27 eV. Of that relaxation, 0.02 eV is the correction for the cell's size, mostly for the ions' polarisation beyond it. The motion and its forces are only those within the cell. By the forces that set off that motion, the phonons' mean energy is 22 meV. That makes the band 0.13 eV wide at half its height in the cold, and 0.20 eV at 300 K. The classical barrier to capture and the Huang–Rhys factor are too sensitive to the small forces that were left on the initial structure to be given. Any error in HSE06's gap passes into these energies. Stiff modes rule the phonons' mean energy, so a Huang–Rhys factor made from it would be a lower bound. In our tests in GaN, this method's emission peaks were 0.15 to 0.9 eV too low.", "This method gives each carrier all of its band edge's move from r²SCAN to HSE06, or none of it, though a carrier may really take a part. Carriers that several atoms near the defect share are given none, which may leave the calculated state too low at a charge of 0 and −1. So the energy at a charge of 0 or −1 turns on that, and isn't settled. That leaves the list of stable charges, the formation energy in mid-gap and the levels (0/−1) and (−1/−2) unsettled.", "These further numbers aren't settled. At a charge of −1 the search for a trapped hole found one that is bound by 1.18 eV, but only 24% of it lies on its leading atom. The distortion that traps the hole costs 0.15 eV, so that its light would peak at 1.12 eV.", "By a count of its electrons it could be a donor, but no run at a positive charge gave a state that is counted. r²SCAN's valence band lies above HSE06's, and may cover a donor level. So any level near that band may be wrong, and a positive charge may be stable.", "These numbers aren't settled, and are only for information. The charges that came out stable are 0, −1 and −2. With the Fermi level at the valence-band top, the formation energy came out at 3.81 eV at a charge of 0 and 4.87 eV at −1. Counted from the valence-band top, the runs put the level (0/−1) at 1.06 eV and the level (−1/−2) at 1.60 eV. In mid-gap the formation energy came out at 3.64 eV.", "Only the nearest neighbours are listed, so longer bonds may be left out. HSE06 often makes so wide a gap too narrow, by a few tenths of an eV or, in the widest, by over 2 eV, so levels may lie further from one edge or both than is given, and one just inside the true gap may be missed. The edges' error also passes into the formation energies of charged states, and of those with a shallow or localised carrier."]}, "run_times": {"this_property": ["Our DFT code, r²SCAN single point (12 atoms, 45 k-points): 6 s on 4 vCPUs (AMD EPYC 9R45).", "Our DFT code, HSE06 single point with band energies (12 atoms, 45 k-points, bands at 4 k-points): 86 s on 16 vCPUs (AMD EPYC).", "Our DFT code, r²SCAN single point with band energies (12 atoms, 108 k-points, bands at 4 k-points): 20 s on 4 vCPUs (AMD EPYC).", "Our DFT code, r²SCAN DFPT Γ-point phonons, permittivity and Born charges with their ground state (12 atoms, 80 k-points, further k-points of its own for the field's response): 86 s on 16 vCPUs (AMD EPYC).", "pydefect, finite-size charge corrections, 24 runs: 2 to 4 s each on 4 vCPUs (AMD EPYC), summing to 71 s.", "Its runs, timed or not, include those on the perfect crystal, and any on an element, but not those behind its hull of competing phases."]}}